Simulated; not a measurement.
{"formula": "NiPd2Ga8", "space_group": "C2/m", "property": "orbital make-up of the electronic states", "method": {"name": "r²SCAN, with Löwdin's projections of the states", "program": "our DFT code", "known_error": "In our tests on 61 crystals, our DFT code and VASP agreed within 0.05 eV on a centre and 1 point on a share nine times in ten, but another choice of orbitals often changes a share by 10 to 60% of itself, and typically moves a centre by 0.1 eV, or by 0.3 for an early metal's d and 0.7 for a metal's p."}, "notes": ["Our DFT code projects the states on free atoms' orbitals, made orthogonal by Löwdin's method, and our own script averages over energy, so counts and shares are approximate.", "A shell's centre is the mean energy of the middle 80% of its filled states, over all its element's atoms, and its marks are the means around their 10% and 90% points. Its count includes its share of the bonds, so a formally empty shell has one too.", "Energies are from the Fermi level, and states are counted down to −12 eV, or −17 for Ga 4s and Ga 4p. A shell may have gaps between its marks, so its centre is a mean and needn't be a level. Weight in a distant band can pull a mark far out, and the centre too.", "Densities of states are of both spins, and are converged to about 5%, except beside narrow peaks and in dips. Those at the Fermi level are averaged over about 0.1 eV, so beside a steep edge they take in its tail.", "The rest of the states lies in shells that aren't named, such as most elements' outer s, or in no orbital, as between the atoms. Most metals' empty p shells aren't projected on, so their neighbours' counts and shares take in part of that weight."], "structure": {"cell": {"a": 17.111, "b": 3.945, "c": 5.459, "beta": 107.93}, "sites": [["Ni", "2a", 0, 0, 0], ["Pd", "4i", 0.333, 0, 0.317], ["Ga", "4i", 0.1024, 0, 0.4003], ["Ga", "4i", 0.1417, 0, 0.9639], ["Ga", "4i", 0.2776, 0, 0.7206], ["Ga", "4i", 0.48, 0, 0.2396]], "relaxed_in": "r²SCAN", "starting_structure": "a calculated one from the Alexandria database"}, "values": {"filled_shells": {"Ni 3d": {"electrons_per_atom": 8.9, "centre_eV": -2.54, "lower_mark_eV": -3.9, "upper_mark_eV": -1.4}, "Pd 4d": {"electrons_per_atom": 9.2, "centre_eV": -3.95, "lower_mark_eV": -5.8, "upper_mark_eV": -2.3}, "Ga 4s": {"electrons_per_atom": 1.1, "centre_eV": -6.42, "lower_mark_eV": -10.1, "upper_mark_eV": -1.5}, "Ga 4p": {"electrons_per_atom": 2.0, "centre_eV": -4.19, "lower_mark_eV": -9.0, "upper_mark_eV": -0.9}}, "states_at_the_fermi_level_per_eV_per_atom": 0.26, "mean_states_per_eV_per_atom_in_ranges_from_the_fermi_level": {"−1.5 to 0 eV": 0.35, "−0.3 to 0 eV": 0.27, "0 to 0.3 eV": 0.26, "0 to 1.5 eV": 0.33}, "shares_at_the_fermi_level_percent": {"Ga 4p": 56, "Ga 4s": 20, "Pd 4d": 10, "Ni 3d": 8, "the rest": 5}, "states_at_the_fermi_level_per_eV_per_atom_of_its_element": {"Ni 3d": 0.24, "Pd 4d": 0.15, "Ga 4s": 0.072, "Ga 4p": 0.2}}, "ground_state": {"method": "r²SCAN", "program": "our DFT code", "energy_above_hull_meV_per_atom": 78, "magnetic_order": "none"}, "notes_on_the_results": {"notes": ["Within 1.5 eV of the Fermi level the density of states, per eV and atom and averaged over about 0.1 eV, is highest (0.48) at the lower end of that range. Within 1.5 eV of the Fermi level it is lowest (0.25) at +0.30 eV."]}, "run_times": {"this_property": ["Our DFT code, r²SCAN single point with density of states (11 atoms, 567 k-points, 3,757-point k-mesh for the density of states): 74 s on 16 vCPUs (AMD EPYC)."]}}